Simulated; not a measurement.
{"formula": "LuOs3B2", "space_group": "P6/mmm", "property": "electric field gradients and quadrupole couplings", "method": {"name": "r²SCAN", "program": "dft", "known_error": "These runs use's own PAW data, which differ from the ground state's."}, "notes": ["The gradients are for atoms at rest. Vzz is the tensor's principal value of largest size. A coupling is the size of eQVzz/h, for the isotope's tabulated quadrupole moment Q (Stone, IAEA, INDC(NDS)-0833, 2021).", "Spin–orbit coupling is left out, which can move the gradients at and beside Lu and Os. In our tests it moved some heavy elements' by next to nothing, and Bi's in Bi₂Se₃ by over half.", "We haven't compared a gradient at Os with measurement, so the known error doesn't cover it."], "caution": "Some of these results are doubtful; see the notes after them.", "values": {"sites": {"Lu": {"Vzz_1e21_V_per_m2": 12.4, "asymmetry": 0.0, "isotope": "175Lu", "quadrupole_coupling_size_MHz": 1045, "highest_NQR_line_MHz": 224}, "Os": {"Vzz_1e21_V_per_m2": -16.8, "asymmetry": 0.8, "Vzz_axis": "at right angles to c", "isotope": "189Os", "quadrupole_coupling_size_MHz": 350, "highest_NQR_line_MHz": 193}, "B": {"Vzz_1e21_V_per_m2": -0.13, "asymmetry": 0.0, "isotope": "11B", "quadrupole_coupling_size_MHz": 0.124, "highest_NQR_line_MHz": 0.062}}}, "structure": {"cell": {"a": 5.493, "c": 3.009}, "sites": [["Lu", "1a", 0, 0, 0], ["Os", "3g", 0.5, 0, 0.5], ["B", "2c", "1/3", "2/3", 0]], "relaxed_in": "r²SCAN", "starting_structure": "a measured one from the Crystallography Open Database"}, "ground_state": {"method": "r²SCAN", "program": "dft", "energy_above_hull_meV_per_atom": 89, "magnetic_order": "none"}, "notes_on_the_results": {"notes": ["By Löwdin's projections in the DFT code, Os's d orbitals hold 6.92 electrons, and dxy + dx²−y² − (dxz + dyz)/2 − dz² is +0.27, with z along the axis of Vzz. These counts move charge from anions to cations, so they compare only between sites with like neighbours, and to about 0.03 electron. A positive imbalance makes Vzz more positive, but uneven p orbitals, which aren't counted, often outweigh it.", "At Lu and B, a coarser mesh of k-points may change the gradient by up to a quarter, or by 0.04 × 10²¹ V/m² where it is small."]}, "run_times": {"this_property": ["r²SCAN single point with electric field gradients (6 atoms, 6,075 k-points): 38 s on 4 vCPUs (Intel Xeon).", "r²SCAN single point with electric field gradients on a coarser k-mesh as a check (6 atoms, 3,024 k-points): 14 s on 4 vCPUs (Intel Xeon).", "r²SCAN single point (6 atoms, 1,296 k-points): 15 s on 4 vCPUs (AMD EPYC).", "Together these used 4.5 vCPU-minutes."]}}